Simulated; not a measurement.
{"what": "The passage of one Ga atom through monolayer 1H-MoSe₂ with O in place of one Se of the upper face.", "series": ["Metals through monolayer 1H-MoSe₂ with O in place of one Se of the upper face (the metal changes)", "Ga through openings in monolayer 1H-MoSe₂ (the opening changes)", "Ga through sheets with O in place of one chalcogen of the upper face (the sheet changes)"], "method": "Plane-wave PAW DFT in our DFT code, with a smooth cutoff about 540 eV, Gaussian smearing of 0.01 eV, a dipole correction and a search for lower electronic states at each minimum and top. Structures, and every value that names no other method, are from r²SCAN+rVV10 on Γ alone, at its own lattice constant. The values of HSE06+rVV10, rev-vdW-DF2, RPBE are single points at those structures, and not their own minima or saddles. HSE06's rVV10 has our DFT code's own fitted damping. RPBE has no dispersion. Each value under energies includes the change that r²SCAN+rVV10 gave on a Γ-centred 3×3 k-mesh. The periodic cell is neutral, with one guest, and the sheet free-standing, with no substrate, metal film or field. Energies are static, with no zero-point or thermal terms, and with collinear spin and no spin–orbit coupling.", "search": "The learned potential PET-MAD-S 1.6 proposed the structures: it dropped the atom on up to ten spots of each face (or of one, where they're alike) and put it at 16 random places in the sheet, all within 2.5 Å of the defect's middle, and relaxed 14 ways through, of which 3 had their minima relaxed in DFT. The minima and tops given here were then relaxed in r²SCAN+rVV10, with every atom free and the cell fixed, the tops by a climbing elastic band. The atom was also dropped into the widest channel in r²SCAN+rVV10 itself. The path is the lowest over all those hops, which may be joined through copies by symmetry. Hops that looked far lower than the highest weren't climbed. No path was tried on which the atom stays behind in place of one of the sheet's, so a lower route may exist.", "lab_check": "The barriers are unchecked, as we found no measured one for a metal's passage through a known opening. Against related measurements, mostly on supported sheets or bulk crystals, r²SCAN+rVV10 missed two of our marks. Taking a top under the free atom's energy plus 0.3 eV as passable, it gave 4 of 5 reported outcomes (3 of them inferred with DFT's help), but not the only one that was blocked, Au at bilayer silica. For K on graphene it gave a binding 46% (0.46 eV) stronger, and a height just over 7% lower, than those on graphite, against marks of 25% and 7%. It met our marks on 6 bond lengths in graphene's holes (1.2% off on average; 4 are EXAFS fits of N-doped carbon powders) and on adatoms' sites and magnetism (5 of 6 right, but not Co's site).", "known_errors": "The search can miss a lower path or minimum. A second one, with other random starts and twice the effort, moved 5 of 58 random cases' barriers by over 0.1 eV: one down by 0.4 eV (53%), and four up by 8 to 14%. Another learned potential led DFT to a barrier over 0.1 eV lower in 2 of 27 (by 4 to 5%), and to such a deeper minimum in 1 of 28 (by 7% of its binding). Cells about twice as large moved 10 barriers by 0.05 eV on average (1.5% of their mean, but 45% of the smallest), and their binding energies by up to 7%, though the cases that depend most on the k-mesh weren't among them. In 4 cases VASP, on the same structures, differed by up to 0.02 eV in the barrier (at most 8%) and up to 0.13 eV in the binding energy (29% of that one).", "definitions": "A minimum counts if the guest has pulled none of the sheet's atoms from its place and lies within 3.3 Å of the defect's axis, or else only where no other was found. A landing is the lowest such one that an atom dropped from that side relaxed into, which can lie within the sheet, or at which the proposed paths stopped at over 2.2 Å from the middle on that side, if the way from there has the same top. A barrier is the path's top over that landing, so it leaves out the energy to get away again afterwards. The binding energy is the free atom's and the empty sheet's, less that of the deepest minimum that counts, which needn't lie on the path. A height is over the sheet's middle plane, as that lies about the atom. The solid metal is α-Ga.", "empty_sheet": {"cell": "Mo27Se53O1", "unstrained_lattice_constant_A": 3.304, "faces_are_alike": false, "widest_straight_channel_radius_to_the_nuclei_A": 1.83, "cell_moment_muB": {"r²SCAN+rVV10": 0.0, "HSE06+rVV10": 0.0, "rev-vdW-DF2": 0.0, "RPBE": 0.0}, "highest_filled_and_lowest_empty_level_from_the_upper_vacuum_eV": {"r²SCAN+rVV10": [-5.63, -4.09], "HSE06+rVV10": [-5.86, -3.95]}, "about": "This is the lowest form that was found from starts near the plain cut. One whose atoms have hopped to other sites could be lower.", "largest_move_as_the_opening_relaxed_A": 0.25}, "free_atom_moment_muB": {"r²SCAN+rVV10": 1.0, "HSE06+rVV10": 1.0, "rev-vdW-DF2": 1.0, "RPBE": 1.0}, "energies": {"barrier_from_above_eV": {"r²SCAN+rVV10": 3.62, "HSE06+rVV10": 3.38, "rev-vdW-DF2": 3.83, "RPBE": 3.81}, "barrier_from_below_eV": {"r²SCAN+rVV10": 3.06, "HSE06+rVV10": 2.84, "rev-vdW-DF2": 3.32, "RPBE": 3.49}, "binding_energy_eV": {"r²SCAN+rVV10": 1.86, "HSE06+rVV10": 1.98, "rev-vdW-DF2": 1.68, "RPBE": 0.97}, "top_over_the_free_atom_eV": {"r²SCAN+rVV10": 1.75, "HSE06+rVV10": 1.4, "rev-vdW-DF2": 2.15, "RPBE": 2.84}, "deepest_minimum_over_the_solid_metal_eV": {"r²SCAN+rVV10": 1.17}, "top_over_the_solid_metal_eV": {"r²SCAN+rVV10": 4.79}, "deepest_minimum_over_an_adatom_on_the_perfect_sheet_eV": {"r²SCAN+rVV10": -0.62, "HSE06+rVV10": -0.64, "rev-vdW-DF2": -0.55, "RPBE": -0.39}, "top_over_an_adatom_on_the_perfect_sheet_eV": {"r²SCAN+rVV10": 3.0, "HSE06+rVV10": 2.74, "rev-vdW-DF2": 3.28, "RPBE": 3.42}}, "agreement": {"barrier_from_above": "The 4 functionals span 0.45 eV (12% of r²SCAN+rVV10's value), and agree on the sign.", "binding_energy": "The 4 functionals span 1.01 eV (54% of r²SCAN+rVV10's value), and agree on the sign.", "top_over_the_free_atom": "The 4 functionals span 1.44 eV (82% of r²SCAN+rVV10's value), and agree on the sign."}, "rates": {"about": "log₁₀ of the passages a second of an atom at the upper landing, by Arrhenius's law with an assumed, and not calculated, attempt frequency of 10¹³ per second. It leaves out getting away on the far side, and the atom's leaving by easier ways.", "at_100_C": {"r²SCAN+rVV10": -35.9, "HSE06+rVV10": -32.7, "rev-vdW-DF2": -38.7, "RPBE": -38.5, "spread_in_decades": 6.1}, "at_400_C": {"r²SCAN+rVV10": -14.1, "HSE06+rVV10": -12.3, "rev-vdW-DF2": -15.7, "RPBE": -15.5, "spread_in_decades": 3.4}}, "landing_from_above": {"height_A": 2.99, "nearest_neighbours_A": {"O": [2.0]}, "guest_hirshfeld_moment_muB": 0.0, "guest_bader_charge_e": 0.73, "largest_move_of_a_sheet_atom_A": 0.05, "cell_moment_muB": {"r²SCAN+rVV10": 1.0, "HSE06+rVV10": 1.0, "rev-vdW-DF2": 1.0, "RPBE": 1.0}, "about_the_moments": "On the finer k-mesh r²SCAN+rVV10 gives the cell 0.78 μB, so these moments, and the splitting of any levels, come partly from the coarser one.", "highest_filled_and_lowest_empty_level_from_the_upper_vacuum_eV": {"r²SCAN+rVV10": [-4.06, -3.96], "HSE06+rVV10": [-4.24, -3.82]}}, "landing_from_below": {"height_A": -3.57, "nearest_neighbours_A": {"Se": [2.73, 2.73, 2.76]}, "guest_hirshfeld_moment_muB": 0.01, "guest_bader_charge_e": 0.59, "largest_move_of_a_sheet_atom_A": 0.09, "cell_moment_muB": {"r²SCAN+rVV10": 1.0, "HSE06+rVV10": 1.0, "rev-vdW-DF2": 1.0, "RPBE": 1.0}, "highest_filled_and_lowest_empty_level_from_the_upper_vacuum_eV": {"r²SCAN+rVV10": [-4.28, -4.11], "HSE06+rVV10": [-4.54, -3.98]}}, "top_of_the_path": {"height_A": -0.8, "nearest_neighbours_A": {"Se": [2.26, 2.44, 2.53], "Mo": [2.45, 2.59, 2.84]}, "guest_hirshfeld_moment_muB": 0.06, "guest_bader_charge_e": 0.61, "sheet_bonds_opened": ["Mo–Se from 2.54 to 3.24 Å", "Mo–Se from 2.52 to 4.40 Å"], "sheet_bonds_made": ["Mo–Se from 4.05 to 2.77 Å", "Mo–Se from 4.08 to 2.75 Å"], "largest_move_of_a_sheet_atom_A": 1.31, "cell_moment_muB": {"r²SCAN+rVV10": 1.0, "HSE06+rVV10": 1.0, "rev-vdW-DF2": 1.0, "RPBE": 1.0}, "highest_filled_and_lowest_empty_level_from_the_upper_vacuum_eV": {"r²SCAN+rVV10": [-5.03, -4.66], "HSE06+rVV10": [-5.33, -4.53]}, "energy_of_bending_the_sheet_alone_eV": 5.18}, "path": {"about": "From above to below, in r²SCAN+rVV10, without the finer mesh. Energies count from the landing from above, and the images' include the smearing's entropy.", "steps": [{"minimum_eV": 0.0, "height_A": 2.99, "nearest_neighbours_A": {"O": [2.0]}}, {"hop": "climbed", "top_eV": 3.68, "images_height_A": [2.99, 2.81, 2.41, 1.72, 1.27, 0.89, 0.46, -0.02, -0.02], "images_eV": [0.0, 0.63, 1.66, 3.01, 3.38, 3.68, 3.35, 3.14, 2.97], "images_cell_moment_muB": [1.0, 1.0, 1.0, 1.0, 1.0, 1.0, 1.0, 1.0, 1.0]}, {"minimum_eV": 2.97, "height_A": -0.02, "nearest_neighbours_A": {"Se": [2.36, 2.37], "Mo": [2.41, 2.61, 2.95]}}, {"hop": "climbed", "top_eV": 3.68, "images_height_A": [-0.02, 0.0, -0.38, -0.8, -1.03, -1.1], "images_eV": [2.97, 3.15, 3.29, 3.68, 3.09, 2.88], "images_cell_moment_muB": [1.0, 1.0, 1.0, 1.0, 1.0, 1.0]}, {"minimum_eV": 2.88, "height_A": -1.1, "nearest_neighbours_A": {"Se": [2.26, 2.32], "Mo": [2.5, 2.77, 2.83]}}, {"hop": "climbed", "top_eV": 2.91, "images_height_A": [-1.1, -1.31, -1.69, -2.07, -2.67, -3.15, -3.57], "images_eV": [2.88, 2.91, 2.67, 2.73, 2.37, 1.1, 0.57], "images_cell_moment_muB": [1.0, 1.0, 1.0, 1.0, 1.0, 1.0, 1.0], "its_dips_relaxed": [{"minimum_eV": 2.66, "height_A": -1.76, "nearest_neighbours_A": {"Se": [2.26, 2.28, 2.57], "Mo": [2.46]}}]}, {"minimum_eV": 0.57, "height_A": -3.57, "nearest_neighbours_A": {"Se": [2.73, 2.73, 2.76]}}], "crosses_this_far_from_the_axis_A": 2.2, "higher_paths_tops_eV": [3.71, 4.26]}, "structures": {"about": "Cartesian positions in Å, from r²SCAN+rVV10, of the guest and of 24 of the sheet's atoms about its way.", "cell": [[14.866, 8.583, 0.0], [-14.866, 8.583, 0.0], [0.0, 0.0, 17.0]], "empty": ["Mo 3.28 -1.89 -0.03", "Mo 1.55 0.89 -0.09", "Se 3.20 0.01 1.62", "Se 3.30 0.01 -1.68", "Mo -1.55 0.89 -0.10", "O 0.00 0.00 0.93", "Se 0.00 0.00 -1.90", "Mo -3.29 3.79 0.00", "Se -1.61 2.77 1.62", "Se -1.66 2.85 -1.68", "Mo 0.00 3.79 -0.03", "Se 1.61 2.77 1.62", "Se 1.66 2.85 -1.68", "Se 0.00 5.68 1.66", "Mo 3.29 3.79 0.00", "Mo -3.28 -1.90 -0.03", "Se -1.59 -2.78 1.62", "Se -1.64 -2.86 -1.68", "Mo 0.00 -1.78 -0.10", "Se 1.59 -2.78 1.62", "Se 1.64 -2.86 -1.68", "Mo -4.93 0.96 0.00", "Se -3.20 0.01 1.62", "Se -3.30 0.01 -1.68"], "landing_from_above": ["Ga -0.50 0.29 2.88", "Mo 3.28 -1.90 -0.03", "Mo 1.59 0.92 -0.09", "Se 3.22 0.01 1.62", "Se 3.31 0.02 -1.69", "Mo -1.58 0.91 -0.09", "O 0.00 0.00 0.97", "Se 0.00 0.00 -1.85", "Mo -3.31 3.79 0.01", "Se -1.61 2.80 1.64", "Se -1.66 2.86 -1.67", "Mo 0.02 3.79 -0.02", "Se 1.62 2.79 1.64", "Se 1.67 2.86 -1.68", "Se 0.00 5.69 1.66", "Mo 3.30 3.79 0.01", "Mo -3.28 -1.91 -0.02", "Se -1.60 -2.80 1.63", "Se -1.64 -2.87 -1.69", "Mo 0.00 -1.83 -0.09", "Se 1.61 -2.79 1.62", "Se 1.64 -2.87 -1.69", "Mo -4.94 0.97 0.01", "Se -3.24 -0.01 1.64", "Se -3.31 0.01 -1.67"], "landing_from_below": ["Ga -1.80 1.04 -3.68", "Mo 3.28 -1.90 -0.03", "Mo 1.58 0.90 -0.12", "Se 3.21 0.01 1.61", "Se 3.33 0.01 -1.69", "Mo -1.52 0.87 -0.13", "O 0.02 -0.01 0.87", "Se 0.07 -0.04 -1.96", "Mo -3.35 3.82 0.00", "Se -1.62 2.76 1.57", "Se -1.67 2.89 -1.68", "Mo 0.03 3.79 -0.04", "Se 1.61 2.76 1.61", "Se 1.69 2.86 -1.70", "Se 0.00 5.67 1.66", "Mo 3.30 3.79 0.01", "Mo -3.27 -1.92 -0.04", "Se -1.58 -2.78 1.61", "Se -1.63 -2.89 -1.70", "Mo 0.01 -1.82 -0.12", "Se 1.59 -2.78 1.61", "Se 1.65 -2.89 -1.69", "Mo -4.98 0.99 0.00", "Se -3.20 0.03 1.57", "Se -3.34 0.00 -1.68"], "top_of_the_path": ["Ga -0.87 1.66 -1.05", "Mo 3.38 -1.92 -0.02", "Mo 1.71 0.88 -0.19", "Se 3.26 0.02 1.60", "Se 3.44 -0.03 -1.74", "Mo -1.61 -0.42 0.01", "O 0.25 -0.13 0.89", "Se 0.26 -0.25 -2.05", "Mo -3.35 3.92 -0.17", "Se -1.67 2.62 1.15", "Se -1.77 3.38 -2.21", "Mo 0.05 3.94 -0.25", "Se 1.56 2.80 1.47", "Se 1.78 2.88 -1.82", "Se -0.03 5.66 1.58", "Mo 3.30 3.82 -0.05", "Mo -3.64 -2.00 0.09", "Se -1.58 -2.66 1.64", "Se -1.67 -2.70 -1.51", "Mo 0.36 -1.96 -0.07", "Se 1.78 -2.83 1.74", "Se 1.83 -3.00 -1.74", "Mo -5.07 0.98 0.04", "Se -3.42 -0.05 1.74", "Se -3.46 -0.05 -1.61"]}, "run_times": ["relaxation with r²SCAN+rVV10 in our DFT code (3 atoms): 7 s on 8 vCPUs (AMD EPYC).", "starting structures, relaxed by the learned potential PET-MAD-S 1.6 (81 atoms): 52 s on 4 vCPUs (AMD EPYC).", "r²SCAN+rVV10 relaxations in our DFT code, with searches for lower electronic states, 19 runs (81 to 82 atoms): 172 to 1,169 s each on 16 vCPUs (AMD EPYC, AMD EPYC 9755, Intel Xeon).", "a search for resting places and paths, by the learned potential PET-MAD-S 1.6 (82 atoms): 1,942 s on 8 vCPUs (AMD EPYC).", "r²SCAN+rVV10 climbing elastic band in our DFT code, with a search for lower electronic states at its top, 9 runs (82 atoms): 1,700 to 6,078 s each on 16 vCPUs (AMD EPYC, AMD EPYC 9755, Intel Xeon).", "single points in our DFT code, with searches for lower electronic states, by r²SCAN+rVV10, rev-vdW-DF2, RPBE, 5 runs (1 to 82 atoms): 339 to 2,352 s each on 16 vCPUs (AMD EPYC, AMD EPYC 9755).", "HSE06+rVV10 single point in our DFT code, started from r²SCAN+rVV10's, with searches for lower electronic states, 3 runs (82 atoms): 64 to 121 s each on one H100.", "single points in our DFT code, with searches for lower electronic states, by r²SCAN+rVV10 (81 atoms): 831 s on 16 vCPUs (AMD EPYC 9755).", "HSE06+rVV10 single point in our DFT code, started from r²SCAN+rVV10's, with searches for lower electronic states, 2 runs (1 to 81 atoms): 23 to 54 s each on one H200.", "r²SCAN+rVV10 relaxation of the solid metal in our DFT code (4 atoms): 34 s on 8 vCPUs (AMD EPYC)."]}